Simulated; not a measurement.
{"formula": "RhSF", "space_group": "P3m1", "property": "point defect", "of": {"defect": "Rh vacancy"}, "method": {"name": "HSE06 supercell at one k-point, with the atoms held where r²SCAN+rVV10 left them after a search in PBEsol, and corrected for its size", "program": "VASP 6.6.1, with our DFT code for the band gap and the permittivities, and pydefect 0.10.1 for the correction"}, "notes": ["Charges from +1 to −3 were calculated, in a supercell of 54 atoms whose images lie 9.8 Å apart. There, at one mean-value k-point, away from Γ, VASP relaxed 29 defect structures with PBEsol, and then, with r²SCAN+rVV10, the best at each charge that the defect held. A relaxation stops, often at its first step in the second functional, once it is predicted to gain under 4 meV more in the first or 8 meV in the second, and that gain is counted. One that runs out of steps may have up to 50 meV left. The size correction (after Kumagai and Oba) uses a static permittivity of 5.0 to 17.5 by axis.", "Each charge's spin was chosen at a k-point that splits degenerate levels, and in PBEsol unless another came close there, so a higher one may be the true one.", "The remaining notes are on the crystal's structure and ground state.", "In our tests on compounds of Rh, Ir, Pd, Pt or Au with oxygen or a halogen, the gap in r²SCAN+rVV10 was typically 30 to 50% narrower than HSE06's, which may itself be too wide."], "caution": "Some of these results are doubtful; see the notes after them.", "values": {"host_band_gap_eV": 2.05, "stable_charges": [0, -1, -2], "further_charges_may_be_stable": true, "transition_levels": [{"charges": "0/-1", "above_valence_band_eV": 0.96, "below_conduction_band_eV": 1.09}, {"charges": "-1/-2", "above_valence_band_eV": 2.02, "below_conduction_band_eV": 0.02}]}, "structure": {"cell": {"a": 3.276, "c": 4.817}, "sites": [["Rh", "1a", 0, 0, 0], ["S", "1b", "1/3", "2/3", 0.2467], ["F", "1c", "2/3", "1/3", 0.7524]], "relaxed_in": "r²SCAN+rVV10", "starting_structure": "a guess, made by putting other elements into another crystal's structure, and relaxing or resizing it with learned potentials"}, "ground_state": {"method": "r²SCAN+rVV10", "program": "our DFT code", "energy_above_hull_meV_per_atom": 0, "magnetic_order": "none"}, "notes_on_the_results": {"notes": ["VASP then ran HSE06 on five of the defect's structures and on the perfect cell, with the atoms held. Those are the states that were stable in r²SCAN or might become so, and the hybrid hasn't tested any other charge. The valence-band top is the perfect cell's highest level, moved by r²SCAN's step from its k-point to the true top, and the gap of 2.0 eV is HSE06's by our DFT code.", "As the Fermi level rises through the gap, the defect's charge goes from 0 to −1, then −2. (0/−1) lies 0.96 eV above the valence-band top and 1.09 eV below the conduction-band bottom. (−1/−2) lies 2.02 eV above the valence-band top and 0.02 eV below the conduction-band bottom. No positive state was found to be stable in the gap (though the crossing (+1/0) lies only 0.30 eV inside the valence band).", "Counting from the valence-band top, the study from r²SCAN+rVV10's energies, in the same gap, has (+1/0) at 0.41 eV; (0/−1) at 0.98 eV; (−1/−2) at 1.95 eV.", "At a charge of −2, with one unpaired electron and 60% of the atoms' spin on two S, its 3 nearest S (at first 2.23 Å away) move by under 0.05 Å on average, and its 3 nearest F (at first 2.24 Å away) move about 0.2 Å outwards. At a charge of −1, with two unpaired electrons and 61% of the atoms' spin on three S, its 3 nearest S (at first 2.23 Å away) move by under 0.05 Å on average, and its 3 nearest F (at first 2.24 Å away) move about 0.2 Å outwards. At a charge of 0, with three unpaired electrons and 60% of the atoms' spin on three S and one Rh, its 3 nearest S (at first 2.23 Å away) move by under 0.05 Å on average, and its 3 nearest F (at first 2.24 Å away) move about 0.2 Å outwards.", "At a charge of −1 or above, the vacancy's holes can bond the anions around it in many ways. So further starting structures brought those anions together, or moved one towards the empty site. The most promising new structures, if any, were also relaxed in r²SCAN+rVV10, and count where it finds them clearly lower. A still lower one isn't ruled out. That near the conduction-band bottom, and at so high a charge, (−1/−2) may not lie in the gap at all, given the error of the correction for the cell's size. Not every starting structure settled in the search for a distortion that traps a hole at a charge of −3, so a lower state at a charge of −2 may have been missed.", "The closed shell at a charge of −3 didn't come out stable, but may be, since in r²SCAN the size correction and the valence-band top's move to HSE06's come to over two thirds of its level's height.", "In r²SCAN another spin lay about as low at a charge of 0. The hybrid wasn't run with that spin, so such a charge may be more stable than it seems here."], "on_the_method": {"known_error": "This sort of defect wasn't checked systematically, but donors' levels deeper than 0.1 eV were 0.3 eV from measured ones on average, and anion vacancies' 0.5 eV."}}, "run_times": {"this_property": ["Our DFT code, r²SCAN single point, 2 runs (3 atoms): 3 s (972 k-points) and 4 s (240 k-points) on 4 vCPUs.", "Our DFT code, r²SCAN single point with band energies, 3 runs (3 atoms, 240 k-points): from 3 s (bands at 17 k-points) to 6 s (bands at 193 k-points) on 4 vCPUs (AMD EPYC), summing to 13 s.", "Our DFT code, HSE06 single point with band energies (3 atoms, 384 k-points, bands at 3 k-points): 14 s on 16 vCPUs (Intel Xeon).", "Our DFT code, r²SCAN single point with band energies (3 atoms, 450 k-points, bands at 4 k-points): 7 s on 4 vCPUs (Intel Xeon).", "Our DFT code, r²SCAN DFPT Γ-point phonons, permittivity and Born charges with their ground state (3 atoms, 384 k-points, further k-points of its own for the field's response): 19 s on 4 vCPUs (Intel Xeon).", "pydefect, finite-size charge corrections, 34 runs: 2 s each on 4 vCPUs, summing to 68 s.", "Its runs, timed or not, include those on the perfect crystal, and the semilocal search for the defect's structures."]}}